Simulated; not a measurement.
{"formula": "LaVO3", "space_group": "P2_1/c", "property": "dielectric response", "method": {"name": "PBEsol+U (U = 2.4 eV on V) perturbation theory, at 0 K, in its magnetic order", "program": "dft", "known_error": "In our tests of PBEsol on magnetic insulators, nearly all with a U, the electronic permittivity was typically 17% above the measured one (17 crystals, whose mean errors ran from 5 to 40%), and the static one typically 15% off, mostly too high, and at worst by about 43% (19, many measured at room temperature)."}, "notes": ["The indices and the reflectance, at normal incidence, hold well below the gap and above the vibrations, and the polarisability is by Clausius and Mossotti's relation. A single permittivity is a mean over directions, and the single index and the reflectance follow from the mean electronic permittivity. The principal indices are listed lowest first, and the birefringence is their spread.", "Tensors have x along a and y in the plane of a and b, and a Born tensor is that of the atom at its site's listed position, with a row for each direction of the field. An element's sites are numbered in the structure's order.", "The listed frequencies are harmonic, at Γ and transverse, with each degenerate set given once. Stability away from Γ wasn't calculated.", "The remaining notes are on the crystal's structure and ground state.", "In our tests on oxides, the gap in r²SCAN with a U missed measured ones by 0.5 eV on average, and was about as often too wide as too narrow.", "r²SCAN+U can choose the wrong magnetic order, or give one to a crystal that really has none.", "With a U, an order of the d orbitals can distort a crystal far more than it really does."], "caution": "Some of these results are doubtful; see the notes after them.", "values": {"static_permittivity": 24.9, "electronic_permittivity": 7.0, "ionic_permittivity": 17.9, "refractive_index": 2.65, "principal_refractive_indices": [2.451, 2.725, 2.75], "birefringence": 0.299, "reflectance_below_the_gap": 0.204, "electronic_polarisability_Å3_per_formula_unit": 9.48, "static_permittivity_tensor": [[25.7, 0, -0.8], [0, 26.7, 0], [-0.8, 0, 22.4]], "electronic_permittivity_tensor": [[7.56, 0, -0.06], [0, 7.43, 0], [-0.06, 0, 6.01]], "born_charges_e": [{"site": "La", "mean": 4.38, "tensor": [[4.55, 0.27, 0.01], [0.14, 4.41, 0.02], [-0.04, 0.03, 4.18]]}, {"site": "V1", "mean": 3.63, "tensor": [[4.15, 0.29, -0.49], [0.13, 3.75, 0.1], [-0.47, -0.07, 2.98]]}, {"site": "V2", "mean": 3.53, "tensor": [[3.8, 0.1, 0.25], [0.28, 3.19, -0.1], [0.1, 0.03, 3.59]]}, {"site": "O1", "mean": -2.67, "tensor": [[-2.95, 0.71, -0.03], [0.72, -2.98, -0.09], [0.05, -0.17, -2.08]]}, {"site": "O2", "mean": -2.68, "tensor": [[-3.04, -0.56, 0.1], [-0.79, -2.92, -0.1], [0.05, -0.11, -2.09]]}, {"site": "O3", "mean": -2.61, "tensor": [[-2.55, 0.16, 0.04], [0.14, -1.98, 0.01], [0.12, 0.02, -3.29]]}], "infrared_active_frequencies_cm-1": [81, 118, 128, 159, 161, 170, 176, 183, 245, 250, 255, 285, 294, 304, 320, 321, 334, 350, 351, 358, 362, 363, 376, 385, 413, 415, 496, 517, 524, 526, 528, 550, 561], "permittivity_that_each_adds": [0.0, 0.01, 0.47, 3.29, 3.45, 2.91, 0.01, 0.36, 0.03, 0.04, 0.01, 0.0, 0.02, 0.28, 0.0, 0.2, 1.54, 0.03, 0.1, 0.06, 0.01, 1.88, 0.85, 0.48, 0.03, 0.09, 0.05, 0.0, 0.31, 0.28, 0.66, 0.0, 0.44], "other_optical_frequencies_cm-1": [75, 103, 123, 131, 136, 138, 153, 163, 175, 229, 241, 298, 301, 331, 345, 352, 401, 447, 473, 490, 496, 619, 654, 670], "highest_polar_longitudinal_frequency_cm-1": 660}, "structure": {"cell": {"a": 5.558, "b": 5.501, "c": 9.679, "beta": 124.84}, "sites": [["La", "4e", 0.2464, 0.0289, 0.7505], ["V", "2a", 0, 0, 0], ["V", "2d", 0.5, 0, 0.5], ["O", "4e", 0.1756, 0.2186, 0.4593], ["O", "4e", 0.2363, 0.7179, 0.4581], ["O", "4e", 0.3293, 0.0133, 0.2534]], "relaxed_in": "r²SCAN+U (U = 1 eV on V)", "starting_structure": "a measured one from the Crystallography Open Database"}, "ground_state": {"method": "r²SCAN+U", "program": "dft", "energy_above_hull_meV_per_atom": 0, "magnetic_order": "antiferromagnetic"}, "notes_on_the_results": {"notes": ["Perturbation theory here doesn't take r²SCAN+U with spin, so the crystal was relaxed again in PBEsol+U, with a U of 2.4 eV on V. These results are for that crystal, and the structure that is given is the one from which it began. The new cell is 1.9% smaller, and its gap on the k-mesh is 1.10 eV.", "Of the 17.9 that the ions add to the mean permittivity, 3.45 comes from the vibration at 161 cm⁻¹ (kinetic energy 44% La, 28% V and 28% O), 3.29 from that at 159 cm⁻¹ (42% O, 34% La and 25% V) and 2.91 from that at 170 cm⁻¹ (38% La, 33% O and 29% V). The lowest vibration that adds 0.1 or more is at 128 cm⁻¹ (83% La and 12% V), and adds 0.47. The polar vibrations' mean frequency, weighted by what each adds and taken over inverse squares, is 198 cm⁻¹.", "The lowest optical vibration's kinetic energy is 86% La and 14% O, and the highest one's 100% O.", "With so narrow a gap the electronic permittivity can be far off.", "The structure's symmetry forbids piezoelectricity.", "The remaining notes are on the crystal's structure and ground state.", "The crystal's structure is within 0.1 Å of space group Pnma.", "The crystal's relaxation began in space group Pnma with 20 atoms in the primitive cell, and didn't keep that symmetry.", "The lowest calculated mixture of competing phases rests on the fitted energy of V, with which that metal's compounds are usually off by 0.1 eV for each of its atoms, and seldom by over 0.3. Alloys and other metal-rich compounds of V are left out in r²SCAN+U, and one of them might lower the mixture."]}, "run_times": {"this_property": ["PBEsol+U single point, 4 runs (20 atoms, spin-polarised): from 6 s (24 k-points, light settings) to 21 s (36 k-points) on 4 vCPUs (AMD EPYC), summing to 56 s.", "PBEsol+U search for the lowest filling of the orbitals, 2 runs (20 atoms, 12 k-points, spin-polarised, light settings): 6 to 51 s each on 4 vCPUs (AMD EPYC).", "PBEsol+U relaxation, 2 runs (20 atoms, spin-polarised): 80 s (150 k-points, 2 steps) and 93 s (36 k-points, 12 steps) on 16 vCPUs (AMD EPYC).", "PBEsol+U single point with band energies, 3 runs (20 atoms, 150 k-points, spin-polarised): from 30 s (bands at 144 k-points) to 50 s (bands at 75 k-points) on 16 vCPUs, summing to 2.1 min.", "PBEsol+U DFPT Γ-point phonons, permittivity and Born charges with their ground state (20 atoms, 96 k-points, 384-point k-mesh for the field's response in a reduced basis, spin-polarised): 35 min on 32 vCPUs (AMD EPYC).", "Together these used 20 vCPU-hours."]}}